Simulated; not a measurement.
{"material": "amorphous In₄₇Ga₃₇Zn₁₆ oxide", "family": "amorphous oxide semiconductors", "design": {"base": "In", "second": "Zn", "second_percent": 16, "third": "Ga", "third_percent": 37, "fourth": null, "fourth_percent": 0}, "nominal_atomic_percent": {"Ga": 15.29, "In": 19.42, "O": 58.68, "Zn": 6.61}, "method": "One cell of this glass, which learned potentials quenched from the melt and DFT then relaxed. One cell's values scatter about the glass's. Springs kept the hot anions from pairing. So fast a quench leaves more disorder than a real glass has, and the composition may really crystallise or unmix. VASP then calculated the cells in r²SCAN+rVV10 at one k-point, without spin. A cell counts as relaxed if no force is over 0.15 eV/Å. A learned potential proposes how the ions follow a strain or a field, and directions in which it slides are pinned. That can leave one cell's modulus a fifth too high. The moduli are Voigt's averages, an upper bound. Neighbours are counted within 1.32 times the cation's usual distance to its three nearest anions, and their means are over the cations. The mean bond length averages each kind of bond's median. The formation energy is from the elements' crystals and molecules, whose runs had their own cutoff and k-meshes, with no correction. The electrons' responses are plain r²SCAN's. The spectrum is of independent electrons on a finer mesh, with the empty bands raised by HSE06's shift. Tauc's line is fitted where α is 30,000 to 200,000 per cm, and no gap is given where it ends well below the cells' lowest transitions. The index is at 633 nm, from ε∞ in a finite field, with that spectrum's dispersion.", "check_against_measurements": {"summary": "Against measurements on dense films and bulk glasses of oxides and oxynitrides, this method's mean error, and its root-mean-square error in a change, were: density 1% low and 5% (45 cases); Young's modulus 18% low and 21% (29 cases); index 1% high and 3% (34 cases); dielectric constant κ 3% low and 37% (76 cases); Tauc gap 13% low and 23% (31 cases, and 1 with no value). Over amorphous materials of all sorts, they were 1% high and 2% for 50 bond lengths, and 1% high and 13% for 53 coordination numbers. No formation energy or thermal conductivity was compared.", "properties": {"density": {"bar": "met", "least_change_taken_as_resolved": "12%"}, "Young's modulus": {"bar": "missed, with an error in a change of 21% (23% among films), against a bar of 11% and 64% for predicting no change", "least_change_taken_as_resolved": "26%"}, "refractive index": {"bar": "missed, with an error in a change of 4.1% among films, against a bar of 3.5% and 19% for predicting no change", "least_change_taken_as_resolved": "7%"}, "dielectric constant κ": {"bar": "missed, with an error in a change of 37% (45% among films), against a bar of 15% and 90% for predicting no change", "least_change_taken_as_resolved": "57%"}, "mean bond length": {"bar": "missed, with an error in a change of 2.7% among films, against a bar of 2% and 22% for predicting no change", "least_change_taken_as_resolved": "4%"}, "mean coordination number": {"bar": "missed, with an error in a change of 13% (15% among films), against a bar of 10% and 69% for predicting no change", "least_change_taken_as_resolved": "17%"}}}, "atoms_in_the_cell": {"Ga": 15, "In": 19, "O": 57, "Zn": 6}, "density_g_per_cm3": 6.075, "youngs_modulus_gpa": 106.946, "mean_coordination": 4.975, "mean_bond_length_angstrom": 2.051, "formation_energy_ev_per_atom": -1.828, "bulk_modulus_gpa": 109.39, "shear_modulus_gpa": 39.993, "failures": [], "structure_from_the_learned_potential": {"cubic_cell_side_angstrom": 10.768, "positions_angstrom": {"Ga": [[1.794, 3.619, 2.953], [7.378, 2.624, 1.739], [7.053, 5.473, 3.176], [0.752, 8.888, 8.176], [8.924, 2.617, 7.276], [2.282, 8.93, 0.272], [6.371, 8.45, 4.488], [0.607, 7.424, 5.874], [6.889, 3.176, 5.086], [9.895, 0.671, 9.358], [7.971, 10.028, 2.313], [8.307, 6.217, 6.166], [2.218, 0.234, 3.0], [5.059, 4.637, 0.511], [9.679, 3.359, 0.396]], "In": [[10.042, 1.99, 3.915], [0.79, 4.272, 6.523], [10.046, 5.486, 3.755], [3.314, 9.072, 4.896], [1.735, 1.549, 0.525], [3.172, 3.155, 8.903], [6.616, 1.972, 9.662], [4.061, 10.385, 8.877], [1.623, 5.416, 0.39], [9.652, 5.938, 8.973], [4.008, 5.534, 5.141], [6.051, 4.737, 7.807], [2.732, 6.753, 8.016], [4.803, 2.341, 2.986], [5.222, 10.283, 1.402], [4.615, 7.237, 2.161], [8.99, 10.246, 6.11], [3.721, 2.002, 5.807], [7.247, 9.466, 9.582]], "O": [[2.03, 5.877, 6.097], [3.676, 5.74, 0.989], [2.782, 1.275, 9.534], [5.528, 0.316, 10.221], [9.672, 9.642, 1.835], [10.317, 5.003, 10.725], [7.864, 3.265, 0.031], [6.961, 0.848, 2.13], [10.231, 0.102, 4.589], [6.63, 3.602, 3.237], [1.148, 7.554, 0.818], [5.157, 9.171, 5.829], [2.268, 3.454, 1.065], [3.243, 7.031, 3.86], [4.646, 6.32, 7.201], [8.578, 6.233, 2.493], [9.221, 2.96, 2.224], [5.485, 2.934, 1.088], [8.491, 2.309, 5.457], [3.735, 0.868, 2.06], [4.62, 1.039, 7.462], [7.398, 10.279, 7.379], [10.725, 9.821, 9.546], [9.858, 1.069, 7.561], [3.389, 3.608, 3.991], [7.814, 9.55, 4.099], [2.374, 5.038, 9.207], [7.342, 7.71, 5.968], [8.735, 7.666, 10.076], [1.151, 1.797, 2.808], [8.008, 4.947, 4.843], [6.261, 5.869, 1.319], [10.647, 2.004, 10.404], [2.507, 3.167, 6.95], [5.797, 6.574, 3.959], [8.197, 0.495, 10.004], [2.937, 0.43, 4.755], [5.667, 1.654, 4.872], [1.043, 5.296, 2.54], [5.44, 4.086, 5.91], [10.138, 5.997, 6.058], [5.106, 9.076, 3.193], [10.305, 8.77, 6.75], [1.833, 9.249, 3.415], [10.045, 3.958, 7.886], [4.013, 8.687, 0.741], [0.621, 7.033, 8.525], [2.102, 8.422, 6.599], [2.504, 8.906, 9.142], [5.456, 8.714, 8.882], [0.339, 3.723, 4.518], [1.594, 10.394, 1.119], [7.805, 5.838, 7.918], [7.191, 2.87, 7.865], [0.063, 7.477, 4.084], [5.111, 3.918, 9.481], [7.001, 8.992, 1.043]], "Zn": [[7.799, 7.094, 0.902], [10.586, 9.338, 3.48], [10.203, 8.631, 0.296], [5.971, 0.193, 6.31], [1.593, 7.263, 2.822], [5.888, 7.945, 7.236]]}}, "structure_relaxed_by_dft": {"cubic_cell_side_angstrom": 10.74, "positions_angstrom": {"Ga": [[1.794, 3.606, 2.944], [7.352, 2.631, 1.715], [7.031, 5.454, 3.161], [0.756, 8.875, 8.147], [8.904, 2.606, 7.25], [2.273, 8.904, 0.265], [6.355, 8.437, 4.487], [0.609, 7.402, 5.86], [6.866, 3.16, 5.078], [9.871, 0.678, 9.338], [7.952, 10.009, 2.312], [8.29, 6.2, 6.158], [2.203, 0.229, 2.995], [5.031, 4.623, 0.492], [9.652, 3.367, 0.386]], "In": [[10.011, 1.976, 3.893], [0.789, 4.257, 6.526], [10.018, 5.444, 3.74], [3.315, 9.059, 4.884], [1.74, 1.532, 0.529], [3.144, 3.119, 8.898], [6.575, 1.972, 9.608], [4.067, 10.341, 8.844], [1.619, 5.403, 0.379], [9.624, 5.934, 8.942], [3.991, 5.526, 5.124], [6.019, 4.732, 7.773], [2.743, 6.743, 8.005], [4.79, 2.325, 2.972], [5.21, 10.267, 1.403], [4.609, 7.224, 2.155], [8.956, 10.214, 6.092], [3.73, 2.019, 5.798], [7.248, 9.434, 9.566]], "O": [[2.039, 5.857, 6.092], [3.66, 5.746, 0.972], [2.76, 1.226, 9.5], [5.511, 0.313, 10.194], [9.655, 9.635, 1.829], [10.29, 5.017, 10.694], [7.838, 3.271, 10.739], [6.935, 0.855, 2.133], [10.222, 0.101, 4.59], [6.595, 3.593, 3.226], [1.135, 7.527, 0.812], [5.145, 9.153, 5.838], [2.288, 3.444, 1.039], [3.234, 7.006, 3.843], [4.646, 6.316, 7.169], [8.564, 6.215, 2.481], [9.193, 2.989, 2.224], [5.462, 2.916, 1.068], [8.474, 2.281, 5.427], [3.708, 0.873, 2.036], [4.63, 1.069, 7.468], [7.379, 10.245, 7.389], [10.705, 9.798, 9.528], [9.84, 1.049, 7.53], [3.387, 3.601, 3.979], [7.797, 9.556, 4.109], [2.374, 5.017, 9.17], [7.356, 7.714, 5.957], [8.708, 7.661, 10.034], [1.134, 1.791, 2.785], [7.975, 4.921, 4.843], [6.243, 5.852, 1.309], [10.635, 2.015, 10.374], [2.476, 3.125, 6.946], [5.789, 6.568, 3.96], [8.17, 0.511, 9.993], [2.945, 0.445, 4.743], [5.662, 1.627, 4.853], [1.031, 5.272, 2.52], [5.384, 4.053, 5.892], [10.116, 5.963, 6.059], [5.079, 9.07, 3.199], [10.263, 8.738, 6.732], [1.818, 9.216, 3.424], [10.01, 3.948, 7.888], [4.004, 8.675, 0.747], [0.628, 7.012, 8.504], [2.103, 8.416, 6.575], [2.513, 8.869, 9.11], [5.45, 8.663, 8.89], [0.342, 3.699, 4.518], [1.57, 10.352, 1.125], [7.77, 5.828, 7.913], [7.159, 2.866, 7.808], [0.05, 7.436, 4.069], [5.092, 3.896, 9.439], [6.978, 8.957, 1.054]], "Zn": [[7.787, 7.067, 0.894], [10.547, 9.299, 3.487], [10.184, 8.614, 0.302], [5.97, 0.207, 6.299], [1.583, 7.247, 2.807], [5.904, 7.93, 7.234]]}}, "run_times": ["melt and quench on the learned potential PET-MAD-S 1.6 (with VASP's single points, to correct its pressure), 6 runs (97 to 99 atoms): 2,423 to 5,679 s each on 16 vCPUs (AMD EPYC, Intel Xeon).", "r²SCAN+rVV10 relaxation in VASP, 6 runs (97 to 99 atoms): 762 to 5,537 s each on 16 vCPUs (AMD EPYC, Intel Xeon).", "r²SCAN response to a field in VASP, 4 runs (97 to 99 atoms): 1,922 to 4,896 s each on 16 vCPUs (AMD EPYC).", "r²SCAN+rVV10 force constants in VASP, 4 runs (97 to 99 atoms): 2,125 to 6,015 s each on 16 vCPUs (AMD EPYC, Intel Xeon).", "r²SCAN+rVV10 elastic constants in VASP, 6 runs (97 to 99 atoms): 2,482 to 5,724 s each on 16 vCPUs (AMD EPYC).", "HSE06 levels in VASP, 4 runs (97 to 99 atoms): 270 to 803 s each on 16 vCPUs (AMD EPYC, Intel Xeon).", "r²SCAN optical spectrum in VASP, 4 runs (97 to 99 atoms): 2,071 to 3,078 s each on 16 vCPUs (AMD EPYC)."]}